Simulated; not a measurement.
{"formula": "Cu3ZnNi4O12", "space_group": "Im-3", "property": "orbital make-up of the electronic states", "method": {"name": "r²SCAN+U (U = 3 eV on Cu and 2.4 eV on Ni), with Löwdin's projections of the states", "program": "our DFT code", "known_error": "In our tests on eleven compounds of Cr to Ni, VASP's U, which acts on other orbitals than our DFT code's, gave the d states 1 to 9 points more of the valence edge, in one made the lowest empty state another band's, and moved the d states' centre up by up to 0.4 eV and the anion's p down by up to 0.6 in the five where those were compared, while another choice of orbitals often changes a share by 10 to 60% of itself."}, "notes": ["Our DFT code projects the states on free atoms' orbitals, made orthogonal by Löwdin's method, and our own script averages over energy, so counts and shares are approximate.", "A shell's centre is the mean energy of the middle 80% of its filled states, over all its element's atoms, and its marks are the means around their 10% and 90% points. Its count includes its share of the bonds, so a formally empty shell has one too.", "What a shell has below the lowest energy that is counted, as in the 2s bands of N, O and F, is left out, so its count can be short.", "In our tests against measurement (in arXiv:1505.05245 and arXiv:2007.11150), r²SCAN put the d states of Zn and Cd 1.6 to 3.2 eV too high.", "Energies are from the Fermi level, and states are counted down to −12 eV, or −17 for Zn 3d. A shell may have gaps between its marks, so its centre is a mean and needn't be a level. Weight in a distant band can pull a mark far out, and the centre too.", "The U lowers the filled states of the shell that it acts on and raises the empty ones, so these figures depend on its size.", "Densities of states are of both spins, and are converged to about 5%, except beside narrow peaks and in dips. Those at the Fermi level are averaged over about 0.1 eV, so beside a steep edge they take in its tail.", "The rest of the states lies in shells that aren't named, such as most elements' outer s, or in no orbital, as between the atoms. Most metals' empty p shells aren't projected on, so their neighbours' counts and shares take in part of that weight.", "The remaining notes are on the crystal's structure and ground state.", "r²SCAN+U can choose the wrong magnetic order, or give one to a crystal that really has none."], "caution": "The crystal's structure or ground state is in some doubt; see the notes after the results.", "values": {"filled_shells": {"Cu 3d": {"electrons_per_atom": 9.1, "centre_eV": -4.22, "lower_mark_eV": -6.3, "upper_mark_eV": -2.3}, "Zn 3d": {"electrons_per_atom": 10.0, "centre_eV": -5.52, "lower_mark_eV": -6.2, "upper_mark_eV": -4.8}, "Ni 3d": {"electrons_per_atom": 8.0, "centre_eV": -3.83, "lower_mark_eV": -6.3, "upper_mark_eV": -1.5}, "O 2p": {"electrons_per_atom": 5.0, "centre_eV": -3.48, "lower_mark_eV": -6.6, "upper_mark_eV": -0.6}}, "states_at_the_fermi_level_per_eV_per_atom": 0.18, "mean_states_per_eV_per_atom_in_ranges_from_the_fermi_level": {"−1.5 to 0 eV": 0.67, "−0.3 to 0 eV": 0.34, "0 to 0.3 eV": 0.16, "0 to 1.5 eV": 0.29}, "shares_at_the_fermi_level_percent": {"O 2p": 69, "Ni 3d": 23, "Cu 3d": 4, "the rest": 4}, "states_at_the_fermi_level_per_eV_per_atom_of_its_element": {"Cu 3d": 0.054, "Zn 3d": 0.005, "Ni 3d": 0.21, "O 2p": 0.21}}, "structure": {"cell": {"a": 7.114}, "sites": [["Cu", "6b", 0, 0.5, 0.5], ["Zn", "2a", 0, 0, 0], ["Ni", "8c", 0.25, 0.25, 0.25], ["O", "24g", 0, 0.1726, 0.3061]], "relaxed_in": "r²SCAN+U (U = 3 eV on Cu and 2.4 eV on Ni)", "starting_structure": "a calculated one from the Alexandria database"}, "ground_state": {"method": "r²SCAN+U", "program": "our DFT code", "energy_above_hull_meV_per_atom": 156, "magnetic_order": "ferromagnetic"}, "notes_on_the_results": {"notes": ["Within 1.5 eV of the Fermi level the density of states, per eV and atom and averaged over about 0.1 eV, is highest (1.03) at −0.55 eV. It stays above half of that from −1.73 to −0.28 eV, which reaches beyond those 1.5 eV. Within 1.5 eV of the Fermi level it is lowest (0.13) at +0.80 eV.", "The remaining notes are on the crystal's structure and ground state.", "The electrons with a U may settle in several states, and this is the lowest that a search found in this cell.", "The crystal comes out as a metal with its U, which suits insulators: a U favours moments, and an order of charges or orbitals that would open a gap can be missed."]}, "run_times": {"this_property": ["Our DFT code, r²SCAN+U single point with density of states (20 atoms, 7×7×7 k-mesh, 13×13×13 k-mesh for the density of states, spin-polarised): 87 s on 16 vCPUs (Intel Xeon)."]}}